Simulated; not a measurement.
{"formula": "SrCuAlSe3", "space_group": "P2_1/m", "property": "Bader charges", "method": {"name": "r²SCAN, with Bader's analysis of the density", "program": "our DFT code", "known_error": "In our tests on over 100 crystals, our DFT code's and VASP's mean charges of an element differed by 0.01 e in the median, and by about 0.3 e at most, in perchlorates, where our DFT code's match a calculation with all the electrons."}, "notes": ["Sites are numbered by element in the order of the structure's list, and are given only where an element's atoms differ by 0.05 e or more.", "A Bader charge is not an oxidation state: in a salt it's usually smaller, and in an alloy it also counts how the atoms share the space.", "Our own script averages the atoms' charges, and gives any maximum of the density on a bond between two like atoms of a non-metal or metalloid to those atoms.", "The remaining notes are on the crystal's structure and ground state.", "r²SCAN puts Cu's and Ag's filled d levels too high, so such a compound's gap is typically 0.6 to 1.1 eV too narrow, and can close."], "values": {"mean_charges_e": {"Sr": 1.51, "Cu": 0.27, "Al": 2.21, "Se": -1.33}, "charges_of_unlike_sites_e": {"Se1": -1.38, "Se2": -1.49, "Se3": -1.11}, "mean_basin_volumes_Å3": {"Sr": 19.2, "Cu": 12.9, "Al": 5.9, "Se": 31.9}}, "structure": {"cell": {"a": 8.087, "b": 3.926, "c": 8.738, "beta": 105.47}, "sites": [["Sr", "2e", 0.1955, 0.25, 0.2542], ["Cu", "2e", 0.0667, 0.25, 0.5783], ["Al", "2e", 0.6674, 0.25, 0.1502], ["Se", "2e", 0.1213, 0.25, 0.8678], ["Se", "2e", 0.5529, 0.25, 0.8529], ["Se", "2e", 0.7532, 0.25, 0.4527]], "relaxed_in": "r²SCAN", "starting_structure": "a calculated one from the Open Quantum Materials Database"}, "ground_state": {"method": "r²SCAN", "program": "our DFT code", "energy_above_hull_meV_per_atom": 95, "magnetic_order": "none"}, "run_times": {"this_property": ["Our DFT code, r²SCAN single point with Bader charges (12 atoms, 150 k-points): 42 s on 4 vCPUs (AMD EPYC)."]}}